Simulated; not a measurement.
{"material": "Fe(110) on La₂SiO₅(−101) (X1 oxyorthosilicate structure)", "family": "metal films on oxides and halides", "design": {"metal": "Fe(110)", "substrate": "La2SiO5(-101)"}, "interface": "Fe(110) on La₂SiO₅(−101) (X1 oxyorthosilicate structure)", "metal_structure": "bcc", "model": "A clean film on a clean face, at 0 K. It is strained to a common cell with at least six of its atoms to a layer, and never to a smaller one or a multiple of that, even where the two lattices match, so it usually meets the face at many different sites. The work of adhesion is the work to part them, or twice the metal's surface energy if that is less. The contact angle follows from it by the Young–Dupré equation.", "method": "r²SCAN+rVV10 with PAW at 450 eV, in the DFT code. The learned potential PET-MAD searched for the face's reconstruction and the film's placing, and DFT relaxed the lowest that it found, with the ceramic's lower half held and the film's outer layers rigid. There is no dipole correction. Each material's crystal and surface energy, and an insulator's band edges, were calculated once beforehand, and aren't among this design's timed runs.", "check_against_measurements": {"summary": "The work of adhesion was compared with published wetting, mostly read at second hand (Harding 1970, Ogino 1973, Li 1992, Gladkikh 2015, and others). Nearly all is of liquid drops, whose works were divided by 0.78, the median ratio of the liquids' measured tensions to the calculated surface energies. On 46 pairs, changes were 0.73 J/m² off, against 0.84 for predicting none, but changes of substrate alone were no better than predicting none, and Fe, Co and Ni on silica came out about 1 J/m² too low. So the least change is supported only for a change of metal. A single contact angle, fitted to all pairs, does better, at 0.60. Pairs that reacted in the laboratory were left out, though some are allowed here, such as Ti on MgO. The angle was not scored, and the height and the barrier are unchecked. Three pairs that were found later, on Y₂O₃ and BaTiO₃, were missed by 0.4 to 0.6 J/m², and leave those figures nearly as they are. Only 16 of the listed crystals were compared, so the rest are unchecked, as are films of Sb, Bi and compounds.", "properties": {"work of adhesion": {"bar": "missed, with an error in a change of 0.73 J/m² where at most 0.45 was allowed, and 73% of signs right where 80% were needed", "least_change_taken_as_resolved": "0.8 J/m²"}}, "failed": {"a work of adhesion's change between two substrates": "an error in a change of 0.68 J/m², against a bar of 0.45 and 0.60 for predicting no change"}}, "warnings": ["PET-MAD has no spin and distorts iron films, so this placing is little better than random. A defect left in the film can lower the work by about 0.25 J/m².", "The pair was screened for reactions by a potential with no spin, which can miss this metal's."], "work_of_adhesion_J_per_m2": 1.29, "work_to_part_J_per_m2": 1.29, "work_to_part_before_sides_relax_J_per_m2": 1.71, "work_to_part_by_PET_MAD_J_per_m2": 1.46, "given_back_as_sides_relax_J_per_m2": {"film": 0.26, "ceramic": 0.16}, "contact_angle_degrees": 123, "metal_surface_energy_J_per_m2": 2.84, "ceramic_surface_energy_mean_of_both_faces_J_per_m2": 0.92, "first_layer_above_highest_ceramic_atom_angstrom": 1.97, "first_layer_to_nearest_ceramic_atom": {"Fe–O": {"least_angstrom": 1.96, "mean_angstrom": 2.76, "film_atoms": 12, "film_atoms_near_the_least": 5, "near_means_within_angstrom": 0.35}, "Fe–La": {"least_angstrom": 3.0, "mean_angstrom": 3.49, "film_atoms": 12, "film_atoms_near_the_least": 3, "near_means_within_angstrom": 0.35}, "Fe–Si": {"least_angstrom": 3.09, "mean_angstrom": 3.96, "film_atoms": 12, "film_atoms_near_the_least": 4, "near_means_within_angstrom": 0.35}}, "in_the_top_angstrom_of_a_cell_of_the_bare_face": "5 O and 2 La", "area_angstrom2": 72.4, "film_principal_strains": [0.0673, -0.0186], "angle_as_laid_between_film_shortest_in_plane_bond_and_face_shortest_repeat_degrees": 18.0, "k_mesh": [4, 3, 1], "electron_barrier_with_HSE06_edges_eV": 2.42, "ceramic_HSE06_gap_on_its_mesh_eV": 6.28, "barrier_range_over_the_middle_atoms_eV": 0.35, "barrier_definition": "The bulk's HSE06 conduction edge, lined up on the electrostatic potential at the slab's middle atoms, less the slab's r²SCAN+rVV10 Fermi level. The range is the span of those atoms' line-ups. That span is between single sites of a thin, relaxed slab, and isn't the mean's error. In 173 test designs the innermost atoms alone moved the mean by at most about 0.25 eV.", "bulk_HSE06_and_r2SCAN_edges_seconds_on_16_CPUs": 377, "crystals": ["La₂SiO₅ is indexed in P21/c, with a = 9.288 Å, b = 7.463 Å, c = 7.031 Å, β = 108.5°, as DFT relaxed it. It started from the Materials Project's entry mp-5152, which PET-MAD relaxed first."], "structure_relaxed_by_PET_MAD": {"cell_angstrom": [[0.0, 7.463, 0.0], [-9.705, 0.0, 0.0], [0.0, 0.0, 30.037]], "elements": ["O", "O", "O", "O", "O", "La", "La", "Si", "Si", "La", "La", "O", "O", "O", "O", "O", "O", "O", "O", "O", "O", "La", "La", "Si", "Si", "La", "La", "O", "O", "O", "O", "O", "O", "O", "O", "O", "O", "La", "La", "Si", "Si", "La", "La", "O", "O", "O", "O", "O", "O", "O", "O", "O", "O", "La", "La", "Si", "Si", "La", "La", "O", "O", "O", "O", "O", "Fe", "Fe", "Fe", "Fe", "Fe", "Fe", "Fe", "Fe", "Fe", "Fe", "Fe", "Fe", "Fe", "Fe", "Fe", "Fe", "Fe", "Fe", "Fe", "Fe", "Fe", "Fe", "Fe", "Fe", "Fe", "Fe", "Fe", "Fe", "Fe", "Fe", "Fe", "Fe", "Fe", "Fe", "Fe", "Fe", "Fe", "Fe", "Fe", "Fe", "Fe", "Fe", "Fe", "Fe", "Fe", "Fe", "Fe", "Fe"], "positions_angstrom": [[-1.15, 0.616, 5.5], [-4.599, 3.894, 5.762], [-7.136, 2.738, 5.928], [-2.465, 5.598, 6.047], [-7.154, 6.542, 6.165], [-2.511, 2.685, 6.361], [-8.574, 0.905, 6.425], [-1.699, 6.926, 6.542], [-5.698, 3.066, 6.633], [-8.412, 4.7, 6.858], [-4.842, 6.151, 6.825], [-0.263, 2.878, 7.126], [-4.922, 1.775, 7.206], [-0.341, 6.518, 7.402], [-2.771, 0.322, 7.454], [-6.142, 4.211, 7.765], [-2.663, 3.203, 8.635], [-6.057, 7.144, 8.937], [-8.469, 0.986, 8.927], [-3.936, 5.603, 9.116], [-8.627, 4.664, 9.195], [-3.975, 1.092, 9.443], [-0.358, 2.798, 9.576], [-3.194, 4.318, 9.734], [-7.126, 0.577, 9.789], [-0.274, 6.537, 9.946], [-6.35, 4.889, 10.086], [-1.666, 0.945, 10.34], [-6.379, 1.868, 10.385], [-1.83, 4.703, 10.556], [-4.241, 3.455, 10.637], [-7.688, 6.955, 10.896], [-4.112, 0.51, 11.855], [-7.571, 4.002, 12.116], [-0.271, 2.758, 12.176], [-5.447, 5.642, 12.363], [-0.428, 6.514, 12.388], [-5.45, 2.581, 12.665], [-1.83, 0.932, 12.767], [-4.672, 6.905, 12.981], [-8.628, 3.147, 13.021], [-1.783, 4.687, 13.146], [-7.848, 6.363, 13.261], [-3.154, 2.784, 13.538], [-7.894, 1.872, 13.667], [-3.339, 6.487, 13.832], [-5.701, 0.355, 13.869], [-9.178, 4.265, 14.1], [-5.609, 3.229, 14.983], [-9.022, 7.161, 15.268], [-1.767, 0.902, 15.372], [-6.758, 5.71, 15.44], [-1.93, 4.664, 15.594], [-6.937, 1.161, 16.003], [-3.303, 2.77, 15.954], [-6.112, 4.382, 16.031], [-0.407, 0.496, 16.164], [-3.279, 6.528, 16.482], [-9.417, 4.721, 16.445], [-4.721, 1.058, 16.854], [-9.372, 1.798, 16.78], [-4.752, 4.645, 16.914], [-7.254, 3.549, 16.858], [-0.897, 6.78, 17.203], [-4.755, 9.055, 18.714], [-3.124, 6.177, 19.332], [-2.16, 10.915, 18.898], [-7.127, 8.623, 19.273], [-5.545, 6.41, 19.263], [-4.571, 11.554, 18.85], [-9.418, 9.353, 18.737], [-7.93, 6.352, 19.175], [-7.204, 10.985, 18.789], [-2.438, 8.6, 19.215], [-10.438, 6.523, 19.095], [-9.688, 11.557, 19.269], [-3.511, 10.226, 20.584], [-1.859, 7.299, 20.927], [-1.769, 4.928, 20.719], [-5.845, 10.269, 20.56], [-4.229, 7.783, 20.588], [-4.334, 5.11, 20.845], [-8.301, 10.283, 20.667], [-6.738, 7.323, 20.989], [-6.802, 4.958, 20.646], [-10.716, 9.922, 20.649], [-9.132, 7.906, 20.536], [-9.126, 5.458, 20.82], [-3.782, 8.602, 22.518], [-2.973, 6.115, 22.518], [-2.165, 11.09, 22.518], [-6.208, 8.602, 22.518], [-5.4, 6.115, 22.518], [-4.591, 11.09, 22.518], [-8.634, 8.602, 22.518], [-7.826, 6.115, 22.518], [-7.017, 11.09, 22.518], [-1.356, 8.602, 22.518], [-10.252, 6.115, 22.518], [-9.443, 11.09, 22.518], [-2.973, 9.846, 24.537], [-2.165, 7.359, 24.537], [-1.356, 4.871, 24.537], [-5.4, 9.846, 24.537], [-4.591, 7.359, 24.537], [-3.782, 4.871, 24.537], [-7.826, 9.846, 24.537], [-7.017, 7.359, 24.537], [-6.208, 4.871, 24.537], [-10.252, 9.846, 24.537], [-9.443, 7.359, 24.537], [-8.634, 4.871, 24.537]]}, "structure_relaxed_by_DFT": {"cell_angstrom": [[0.0, 7.463, 0.0], [-9.705, 0.0, 0.0], [0.0, 0.0, 30.037]], "elements": ["O", "O", "O", "O", "O", "La", "La", "Si", "Si", "La", "La", "O", "O", "O", "O", "O", "O", "O", "O", "O", "O", "La", "La", "Si", "Si", "La", "La", "O", "O", "O", "O", "O", "O", "O", "O", "O", "O", "La", "La", "Si", "Si", "La", "La", "O", "O", "O", "O", "O", "O", "O", "O", "O", "O", "La", "La", "Si", "Si", "La", "La", "O", "O", "O", "O", "O", "Fe", "Fe", "Fe", "Fe", "Fe", "Fe", "Fe", "Fe", "Fe", "Fe", "Fe", "Fe", "Fe", "Fe", "Fe", "Fe", "Fe", "Fe", "Fe", "Fe", "Fe", "Fe", "Fe", "Fe", "Fe", "Fe", "Fe", "Fe", "Fe", "Fe", "Fe", "Fe", "Fe", "Fe", "Fe", "Fe", "Fe", "Fe", "Fe", "Fe", "Fe", "Fe", "Fe", "Fe", "Fe", "Fe", "Fe", "Fe"], "positions_angstrom": [[-1.15, 0.616, 5.5], [-4.599, 3.894, 5.762], [-7.136, 2.738, 5.928], [-2.465, 5.598, 6.047], [-7.154, 6.542, 6.165], [-2.511, 2.685, 6.361], [-8.574, 0.905, 6.425], [-1.699, 6.926, 6.542], [-5.698, 3.066, 6.633], [-8.412, 4.7, 6.858], [-4.842, 6.151, 6.825], [-0.263, 2.878, 7.126], [-4.922, 1.775, 7.206], [-0.341, 6.518, 7.402], [-2.771, 0.322, 7.454], [-6.142, 4.211, 7.765], [-2.663, 3.203, 8.635], [-6.057, 7.144, 8.937], [-8.469, 0.986, 8.927], [-3.936, 5.603, 9.116], [-8.627, 4.664, 9.195], [-3.975, 1.092, 9.443], [-0.358, 2.798, 9.576], [-3.194, 4.318, 9.734], [-7.126, 0.577, 9.789], [-0.274, 6.537, 9.946], [-6.35, 4.889, 10.086], [-1.666, 0.945, 10.34], [-6.379, 1.868, 10.385], [-1.83, 4.703, 10.556], [-4.241, 3.455, 10.637], [-7.688, 6.955, 10.896], [-4.115, 0.49, 11.843], [-7.552, 3.979, 12.114], [-0.257, 2.74, 12.163], [-5.445, 5.608, 12.366], [-0.42, 6.513, 12.383], [-5.451, 2.557, 12.653], [-1.83, 0.925, 12.75], [-4.66, 6.877, 12.966], [-8.608, 3.111, 13.012], [-1.742, 4.666, 13.125], [-7.825, 6.33, 13.255], [-3.161, 2.792, 13.518], [-7.873, 1.824, 13.636], [-3.313, 6.469, 13.807], [-5.685, 0.317, 13.874], [-9.149, 4.226, 14.102], [-5.656, 3.166, 15.003], [-8.974, 7.137, 15.265], [-1.691, 0.971, 15.309], [-6.765, 5.662, 15.455], [-1.89, 4.655, 15.553], [-6.88, 1.137, 15.96], [-3.279, 2.787, 15.895], [-6.117, 4.334, 16.066], [-0.359, 0.518, 16.12], [-3.256, 6.502, 16.407], [-9.376, 4.746, 16.428], [-4.608, 1.037, 16.798], [-9.279, 1.758, 16.815], [-4.719, 4.591, 16.891], [-7.208, 3.563, 17.012], [-0.917, 6.841, 17.163], [-4.43, 8.787, 18.744], [-3.464, 6.515, 19.399], [-2.469, 11.591, 19.198], [-6.8, 8.93, 19.337], [-5.904, 6.551, 19.205], [-4.859, 11.698, 18.964], [-9.234, 9.203, 18.833], [-8.303, 6.551, 19.233], [-7.385, 11.556, 19.01], [-1.984, 9.095, 19.262], [-10.781, 6.503, 19.085], [-9.799, 11.611, 19.365], [-3.419, 10.248, 21.05], [-2.573, 7.799, 21.169], [-1.776, 5.314, 21.163], [-5.813, 10.318, 21.039], [-5.014, 7.818, 21.112], [-4.226, 5.237, 21.163], [-8.248, 10.277, 21.068], [-7.454, 7.746, 21.184], [-6.627, 5.268, 21.105], [-10.686, 10.262, 21.139], [-9.87, 7.819, 21.034], [-9.036, 5.34, 21.182], [-4.187, 9.019, 23.104], [-3.379, 6.532, 23.104], [-2.57, 11.507, 23.104], [-6.614, 9.019, 23.104], [-5.805, 6.532, 23.104], [-4.996, 11.507, 23.104], [-9.04, 9.019, 23.104], [-8.231, 6.532, 23.104], [-7.422, 11.507, 23.104], [-1.761, 9.019, 23.104], [-10.657, 6.532, 23.104], [-9.848, 11.507, 23.104], [-3.379, 10.263, 25.123], [-2.57, 7.776, 25.123], [-1.761, 5.288, 25.123], [-5.805, 10.263, 25.123], [-4.996, 7.776, 25.123], [-4.187, 5.288, 25.123], [-8.231, 10.263, 25.123], [-7.422, 7.776, 25.123], [-6.614, 5.288, 25.123], [-10.657, 10.263, 25.123], [-9.848, 7.776, 25.123], [-9.04, 5.288, 25.123]]}, "run_times": ["search of a film's placings with PET-MAD (112 atoms): 127 s on 16 vCPUs (Intel Xeon).", "r²SCAN+rVV10 relaxation of a slab (112 atoms): 2,129 s on 60 vCPUs (AMD EPYC).", "r²SCAN+rVV10 relaxation of a slab, 4 runs (48 to 64 atoms): 97 to 701 s each on 16 vCPUs (AMD EPYC, Intel Xeon).", "r²SCAN+rVV10 levels of a slab (112 atoms): 179 s on 60 vCPUs (AMD EPYC)."]}